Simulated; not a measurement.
{"material": "amorphous Ga₀.₆Pr₀.₄O₀.₉₁N₀.₃₉ on GaN", "family": "amorphous insulators on GaN and silicon carbide", "design": {"channel": "GaN", "host": "Ga", "guest": "Pr", "share": 0.4, "nitrogen": 0.3}, "what": "one periodic stack of amorphous Ga₀.₆Pr₀.₄O₀.₉₁N₀.₃₉ and GaN(0001), with two interfaces", "formula": "Ga150Pr20H18N142O51", "method": "Quenched from the melt with the learned potential PET-MAD, and partly relaxed in r²SCAN (our DFT code) with the channel's inner planes held. The barriers use this stack's line-up, HSE06 edges for the channel, and dielectric-dependent PBE0 edges for the vibrating glass. The channel is two mirrored halves, whose backs are capped with hydrogen and face each other across a gap.", "check_against_measurements": {"summary": "Barriers for holes were compared with 18 photoemission values from three groups, mostly of simple oxides on GaN. A change of insulator within one group's values was 0.63 eV off, against 1.03 eV for predicting no change, but among the metal oxides alone it was hardly better than predicting no change. Barriers for electrons failed the same check (1.6 eV off, no better than no change), and oxynitrides, the interface's own dipole and the other properties are unchecked.", "properties": {"barrier for holes": {"bar": "missed, with an error in a change of 0.63 eV, where 0.5 was allowed and predicting no change gives 1.03", "least_change_taken_as_resolved": "0.65 eV"}}, "failed": {"barrier for electrons": "an error in a change of 1.63 eV, against a bar of 0.50 and 1.60 for predicting no change"}}, "known_limit": "Against 12 measured cases on GaN and SiC, ten of this method's conduction edges were within about 0.8 eV, as often high as low. MgO's was about 3 eV too low, and that of an oxide of Al and Ti 1.5 eV too high. So a change in the barrier for electrons between insulators was no better than predicting none. Where our DFT code holds a lanthanide's 4f shell in the core, it uses pslibrary's PAW files with an added f projector. That projector was set by agreement with VASP, so a repeat in VASP isn't wholly independent.", "caveats": ["The learned potential treated Pr as La. DFT has Pr with its 4f shell in the core, so the edges leave out any 4f levels.", "By our own rule, a cell is partly crystallised if its cations' strongest Bragg peak is over half a perfect crystal's. Glassy ones have 0.15 to 0.4 of it, and some lie between.", "The hybrid's gaps of these glasses can miss those of real films by about 2 eV either way. Silica's is 9.9 eV against a measured 8.9 (Afanas'ev and Stesmans, 2000), and MgO's barriers on GaN are 2.3 eV for holes and 0.1 for electrons, against a measured 1.2 and 2.8 (Supardan and colleagues, 2019)."], "against_photoemission": "This very pair wasn't compared. In the check's Ga₂O₃ on GaN, the insulator's conduction edge over the channel's valence edge is 0.38 eV below one group's measured value, and the barrier for holes is within 0.1 eV of one group's measured value. Nitrogen moves the valence edge, and this design may miss by another amount.", "quench_ps": 13.8, "partly_crystallised": false, "strongest_bragg_peak_of_the_cations": 0.194, "barriers_ev": {"electrons": 0.69, "holes": -0.038}, "r2scan_gap_at_one_k_point_ev": 1.45, "largest_force_left_ev_angstrom": 0.202, "structure_from_learned_potential": {"lattice_angstrom": [[9.567, 5.524, 0.0], [-9.567, 5.524, 0.0], [0.0, 0.0, 47.46]], "sites_fractional": [["Ga", 0.9986, 0.5027, 0.5944], ["Ga", 0.1686, 0.8385, 0.5882], ["Ga", 0.0028, 0.0014, 0.5936], ["Ga", 0.1654, 0.3367, 0.5911], ["Ga", 0.3333, 0.6686, 0.59], ["Ga", 0.3326, 0.1737, 0.592], ["Ga", 0.5005, 0.5043, 0.5816], ["Ga", 0.6743, 0.8396, 0.5921], ["Ga", 0.5024, 0.0052, 0.5839], ["Ga", 0.6671, 0.3326, 0.5922], ["Ga", 0.8263, 0.6616, 0.5919], ["Ga", 0.8326, 0.1633, 0.5948], ["N", 0.1664, 0.6674, 0.5772], ["N", 0.3373, 0.0105, 0.5766], ["N", 0.1666, 0.1691, 0.5777], ["N", 0.3324, 0.5028, 0.5765], ["N", 0.5035, 0.8365, 0.5783], ["N", 0.5008, 0.3361, 0.5776], ["N", 0.6668, 0.672, 0.5766], ["N", 0.8378, 0.0015, 0.5777], ["N", 0.6706, 0.1698, 0.5771], ["N", 0.832, 0.4978, 0.5781], ["N", 0.9958, 0.8312, 0.5786], ["N", 0.997, 0.3352, 0.5795], ["Ga", 0.1651, 0.6653, 0.5364], ["Ga", 0.3327, 0.0015, 0.5352], ["Ga", 0.1657, 0.1663, 0.5368], ["Ga", 0.3305, 0.4995, 0.535], ["Ga", 0.501, 0.8323, 0.5359], ["Ga", 0.5002, 0.3309, 0.5356], ["Ga", 0.6697, 0.6699, 0.5352], ["Ga", 0.835, 0.0014, 0.5371], ["Ga", 0.6701, 0.1691, 0.5359], ["Ga", 0.8341, 0.4998, 0.5371], ["Ga", 0.9985, 0.8336, 0.5369], ["Ga", 0.9985, 0.3335, 0.5377], ["N", 0.0, 0.5, 0.523], ["N", 0.1667, 0.8333, 0.523], ["N", 0.0, 0.0, 0.523], ["N", 0.1667, 0.3333, 0.523], ["N", 0.3333, 0.6667, 0.523], ["N", 0.3333, 0.1667, 0.523], ["N", 0.5, 0.5, 0.523], ["N", 0.6667, 0.8333, 0.523], ["N", 0.5, 0.0, 0.523], ["N", 0.6667, 0.3333, 0.523], ["N", 0.8333, 0.6667, 0.523], ["N", 0.8333, 0.1667, 0.523], ["Ga", 0.0, 0.5, 0.4817], ["Ga", 0.1667, 0.8333, 0.4817], ["Ga", 0.0, 0.0, 0.4817], ["Ga", 0.1667, 0.3333, 0.4817], ["Ga", 0.3333, 0.6667, 0.4817], ["Ga", 0.3333, 0.1667, 0.4817], ["Ga", 0.5, 0.5, 0.4817], ["Ga", 0.6667, 0.8333, 0.4817], ["Ga", 0.5, 0.0, 0.4817], ["Ga", 0.6667, 0.3333, 0.4817], ["Ga", 0.8333, 0.6667, 0.4817], ["Ga", 0.8333, 0.1667, 0.4817], ["N", 0.1667, 0.6667, 0.4682], ["N", 0.3333, 1.0, 0.4682], ["N", 0.1667, 0.1667, 0.4682], ["N", 0.3333, 0.5, 0.4682], ["N", 0.5, 0.8333, 0.4682], ["N", 0.5, 0.3333, 0.4682], ["N", 0.6667, 0.6667, 0.4682], ["N", 0.8333, 1.0, 0.4682], ["N", 0.6667, 0.1667, 0.4682], ["N", 0.8333, 0.5, 0.4682], ["N", 0.0, 0.8333, 0.4682], ["N", 1.0, 0.3333, 0.4682], ["Ga", 0.1667, 0.6667, 0.427], ["Ga", 0.3333, 1.0, 0.427], ["Ga", 0.1667, 0.1667, 0.427], ["Ga", 0.3333, 0.5, 0.427], ["Ga", 0.5, 0.8333, 0.427], ["Ga", 0.5, 0.3333, 0.427], ["Ga", 0.6667, 0.6667, 0.427], ["Ga", 0.8333, 1.0, 0.427], ["Ga", 0.6667, 0.1667, 0.427], ["Ga", 0.8333, 0.5, 0.427], ["Ga", 0.0, 0.8333, 0.427], ["Ga", 1.0, 0.3333, 0.427], ["N", 0.0, 0.5, 0.4135], ["N", 0.1667, 0.8333, 0.4135], ["N", 0.0, 0.0, 0.4135], ["N", 0.1667, 0.3333, 0.4135], ["N", 0.3333, 0.6667, 0.4135], ["N", 0.3333, 0.1667, 0.4135], ["N", 0.5, 0.5, 0.4135], ["N", 0.6667, 0.8333, 0.4135], ["N", 0.5, 0.0, 0.4135], ["N", 0.6667, 0.3333, 0.4135], ["N", 0.8333, 0.6667, 0.4135], ["N", 0.8333, 0.1667, 0.4135], ["Ga", 0.0, 0.5, 0.3723], ["Ga", 0.1667, 0.8333, 0.3723], ["Ga", 0.0, 0.0, 0.3723], ["Ga", 0.1667, 0.3333, 0.3723], ["Ga", 0.3333, 0.6667, 0.3723], ["Ga", 0.3333, 0.1667, 0.3723], ["Ga", 0.5, 0.5, 0.3723], ["Ga", 0.6667, 0.8333, 0.3723], ["Ga", 0.5, 0.0, 0.3723], ["Ga", 0.6667, 0.3333, 0.3723], ["Ga", 0.8333, 0.6667, 0.3723], ["Ga", 0.8333, 0.1667, 0.3723], ["N", 0.1667, 0.6667, 0.3588], ["N", 0.3333, 1.0, 0.3588], ["N", 0.1667, 0.1667, 0.3588], ["N", 0.3333, 0.5, 0.3588], ["N", 0.5, 0.8333, 0.3588], ["N", 0.5, 0.3333, 0.3588], ["N", 0.6667, 0.6667, 0.3588], ["N", 0.8333, 1.0, 0.3588], ["N", 0.6667, 0.1667, 0.3588], ["N", 0.8333, 0.5, 0.3588], ["N", 0.0, 0.8333, 0.3588], ["N", 1.0, 0.3333, 0.3588], ["H", 0.3333, 1.0, 0.3373], ["H", 0.1667, 0.1667, 0.3373], ["H", 0.3333, 0.5, 0.3373], ["H", 0.5, 0.8333, 0.3373], ["H", 0.6667, 0.6667, 0.3373], ["H", 0.6667, 0.1667, 0.3373], ["H", 0.8333, 0.5, 0.3373], ["H", 0.0, 0.8333, 0.3373], ["H", 1.0, 0.3333, 0.3373], ["Ga", 0.998, 0.4937, 0.9996], ["Ga", 0.1687, 0.8345, 0.0042], ["Ga", 0.9924, 0.9908, 0.0003], ["Ga", 0.1635, 0.3234, 0.0023], ["Ga", 0.329, 0.6626, 0.0029], ["Ga", 0.3319, 0.163, 0.0014], ["Ga", 0.5013, 0.5054, 0.9969], ["Ga", 0.6665, 0.836, 0.0009], ["Ga", 0.4958, 0.9936, 0.9993], ["Ga", 0.662, 0.3274, 0.997], ["Ga", 0.8348, 0.6584, 0.003], ["Ga", 0.8321, 0.1659, 0.9958], ["N", 0.161, 0.6617, 0.0143], ["N", 0.3361, 0.9992, 0.0147], ["N", 0.1618, 0.1565, 0.0144], ["N", 0.3318, 0.4952, 0.0133], ["N", 0.4977, 0.8303, 0.014], ["N", 0.4993, 0.3357, 0.0124], ["N", 0.6691, 0.668, 0.0128], ["N", 0.8323, 0.0014, 0.0131], ["N", 0.6623, 0.1616, 0.0122], ["N", 0.8299, 0.4885, 0.0135], ["N", 0.9982, 0.8294, 0.0148], ["N", 0.9984, 0.3298, 0.0129], ["Ga", 0.1652, 0.665, 0.0555], ["Ga", 0.3352, 0.0009, 0.0556], ["Ga", 0.1661, 0.1649, 0.0552], ["Ga", 0.334, 0.4988, 0.0547], ["Ga", 0.5003, 0.8342, 0.0551], ["Ga", 0.5011, 0.3346, 0.0538], ["Ga", 0.6661, 0.6665, 0.0545], ["Ga", 0.8335, 0.0014, 0.0543], ["Ga", 0.6666, 0.1665, 0.0535], ["Ga", 0.8324, 0.4969, 0.0548], ["Ga", 0.9996, 0.8336, 0.0557], ["Ga", 0.9987, 0.3323, 0.0543], ["N", 0.0, 0.5, 0.0682], ["N", 0.1667, 0.8333, 0.0682], ["N", 0.0, 0.0, 0.0682], ["N", 0.1667, 0.3333, 0.0682], ["N", 0.3333, 0.6667, 0.0682], ["N", 0.3333, 0.1667, 0.0682], ["N", 0.5, 0.5, 0.0682], ["N", 0.6667, 0.8333, 0.0682], ["N", 0.5, 0.0, 0.0682], ["N", 0.6667, 0.3333, 0.0682], ["N", 0.8333, 0.6667, 0.0682], ["N", 0.8333, 0.1667, 0.0682], ["Ga", 0.0, 0.5, 0.1094], ["Ga", 0.1667, 0.8333, 0.1094], ["Ga", 0.0, 0.0, 0.1094], ["Ga", 0.1667, 0.3333, 0.1094], ["Ga", 0.3333, 0.6667, 0.1094], ["Ga", 0.3333, 0.1667, 0.1094], ["Ga", 0.5, 0.5, 0.1094], ["Ga", 0.6667, 0.8333, 0.1094], ["Ga", 0.5, 0.0, 0.1094], ["Ga", 0.6667, 0.3333, 0.1094], ["Ga", 0.8333, 0.6667, 0.1094], ["Ga", 0.8333, 0.1667, 0.1094], ["N", 0.1667, 0.6667, 0.1229], ["N", 0.3333, 1.0, 0.1229], ["N", 0.1667, 0.1667, 0.1229], ["N", 0.3333, 0.5, 0.1229], ["N", 0.5, 0.8333, 0.1229], ["N", 0.5, 0.3333, 0.1229], ["N", 0.6667, 0.6667, 0.1229], ["N", 0.8333, 1.0, 0.1229], ["N", 0.6667, 0.1667, 0.1229], ["N", 0.8333, 0.5, 0.1229], ["N", 0.0, 0.8333, 0.1229], ["N", 1.0, 0.3333, 0.1229], ["Ga", 0.1667, 0.6667, 0.1642], ["Ga", 0.3333, 1.0, 0.1642], ["Ga", 0.1667, 0.1667, 0.1642], ["Ga", 0.3333, 0.5, 0.1642], ["Ga", 0.5, 0.8333, 0.1642], ["Ga", 0.5, 0.3333, 0.1642], ["Ga", 0.6667, 0.6667, 0.1642], ["Ga", 0.8333, 1.0, 0.1642], ["Ga", 0.6667, 0.1667, 0.1642], ["Ga", 0.8333, 0.5, 0.1642], ["Ga", 0.0, 0.8333, 0.1642], ["Ga", 1.0, 0.3333, 0.1642], ["N", 0.0, 0.5, 0.1777], ["N", 0.1667, 0.8333, 0.1777], ["N", 0.0, 0.0, 0.1777], ["N", 0.1667, 0.3333, 0.1777], ["N", 0.3333, 0.6667, 0.1777], ["N", 0.3333, 0.1667, 0.1777], ["N", 0.5, 0.5, 0.1777], ["N", 0.6667, 0.8333, 0.1777], ["N", 0.5, 0.0, 0.1777], ["N", 0.6667, 0.3333, 0.1777], ["N", 0.8333, 0.6667, 0.1777], ["N", 0.8333, 0.1667, 0.1777], ["Ga", 0.0, 0.5, 0.2189], ["Ga", 0.1667, 0.8333, 0.2189], ["Ga", 0.0, 0.0, 0.2189], ["Ga", 0.1667, 0.3333, 0.2189], ["Ga", 0.3333, 0.6667, 0.2189], ["Ga", 0.3333, 0.1667, 0.2189], ["Ga", 0.5, 0.5, 0.2189], ["Ga", 0.6667, 0.8333, 0.2189], ["Ga", 0.5, 0.0, 0.2189], ["Ga", 0.6667, 0.3333, 0.2189], ["Ga", 0.8333, 0.6667, 0.2189], ["Ga", 0.8333, 0.1667, 0.2189], ["N", 0.1667, 0.6667, 0.2324], ["N", 0.3333, 1.0, 0.2324], ["N", 0.1667, 0.1667, 0.2324], ["N", 0.3333, 0.5, 0.2324], ["N", 0.5, 0.8333, 0.2324], ["N", 0.5, 0.3333, 0.2324], ["N", 0.6667, 0.6667, 0.2324], ["N", 0.8333, 1.0, 0.2324], ["N", 0.6667, 0.1667, 0.2324], ["N", 0.8333, 0.5, 0.2324], ["N", 0.0, 0.8333, 0.2324], ["N", 1.0, 0.3333, 0.2324], ["H", 0.3333, 1.0, 0.2539], ["H", 0.1667, 0.1667, 0.2539], ["H", 0.3333, 0.5, 0.2539], ["H", 0.5, 0.8333, 0.2539], ["H", 0.6667, 0.6667, 0.2539], ["H", 0.6667, 0.1667, 0.2539], ["H", 0.8333, 0.5, 0.2539], ["H", 0.0, 0.8333, 0.2539], ["H", 1.0, 0.3333, 0.2539], ["Ga", 0.4796, 0.3242, 0.9484], ["Ga", 0.1983, 0.4481, 0.8146], ["O", 0.2204, 0.8674, 0.6252], ["O", 0.5951, 0.0633, 0.7949], ["O", 0.8667, 0.6484, 0.9645], ["N", 0.869, 0.9819, 0.6922], ["N", 0.3917, 0.595, 0.8168], ["N", 0.4219, 0.0748, 0.7488], ["Pr", 0.8243, 0.3979, 0.9195], ["N", 0.8919, 0.1273, 0.7953], ["Ga", 0.9311, 0.4968, 0.8336], ["Ga", 0.3218, 0.9928, 0.9438], ["N", 0.159, 0.0694, 0.7719], ["O", 0.6553, 0.8416, 0.9611], ["O", 0.2702, 0.7485, 0.6754], ["O", 0.8832, 0.5405, 0.7632], ["O", 0.8532, 0.7232, 0.7244], ["O", 0.6882, 0.1731, 0.9064], ["O", 0.6263, 0.2946, 0.6294], ["Ga", 0.4917, 0.5326, 0.9171], ["O", 0.9944, 0.7353, 0.6761], ["Ga", 0.1531, 0.8544, 0.8323], ["O", 0.9006, 0.0811, 0.8594], ["O", 0.0213, 0.5173, 0.9582], ["O", 0.4372, 0.3323, 0.795], ["O", 0.9488, 0.3139, 0.6879], ["Ga", 0.9961, 0.1863, 0.7024], ["O", 0.3283, 0.6673, 0.964], ["O", 0.1555, 0.5923, 0.8979], ["Pr", 0.9294, 0.54, 0.7152], ["Ga", 0.0376, 0.6884, 0.9503], ["O", 0.1683, 0.2436, 0.683], ["O", 0.1932, 0.3562, 0.6295], ["N", 0.5774, 0.8996, 0.7362], ["O", 0.1031, 0.1171, 0.911], ["O", 0.5533, 0.9115, 0.8449], ["Ga", 0.9722, 0.8634, 0.6987], ["N", 0.0349, 0.4021, 0.84], ["Pr", 0.7179, 0.2198, 0.6664], ["Pr", 0.8584, 0.0912, 0.914], ["N", 0.2988, 0.0229, 0.8163], ["O", 0.757, 0.2412, 0.7502], ["O", 0.5117, 0.0016, 0.6732], ["O", 0.1803, 0.8427, 0.9647], ["Pr", 0.314, 0.814, 0.7239], ["N", 0.1821, 0.2667, 0.8263], ["N", 0.0392, 0.2391, 0.741], ["Ga", 0.4845, 0.8048, 0.9467], ["N", 0.1567, 0.7871, 0.7607], ["O", 0.8734, 0.8792, 0.8974], ["N", 0.0119, 0.5401, 0.6345], ["Ga", 0.8866, 0.9078, 0.8581], ["N", 0.3208, 0.1502, 0.9609], ["Pr", 0.538, 0.4128, 0.6566], ["Pr", 0.67, 0.5246, 0.8506], ["O", 0.5031, 0.3003, 0.8579], ["Pr", 0.2066, 0.4772, 0.9355], ["Ga", 0.0738, 0.9348, 0.9013], ["Ga", 0.8853, 0.5912, 0.6512], ["O", 0.9851, 0.9771, 0.9606], ["O", 0.7612, 0.4604, 0.6778], ["Ga", 0.0065, 0.0944, 0.7684], ["O", 0.7624, 0.6089, 0.6282], ["O", 0.6533, 0.5829, 0.8974], ["O", 0.6419, 0.6116, 0.7787], ["Ga", 0.4501, 0.5085, 0.7896], ["Pr", 0.6554, 0.8912, 0.8038], ["N", 0.4767, 0.9715, 0.9556], ["Pr", 0.768, 0.7411, 0.9372], ["Pr", 0.9079, 0.763, 0.7745], ["N", 0.5206, 0.5129, 0.9569], ["O", 0.4688, 0.5821, 0.6829], ["Pr", 0.2814, 0.2335, 0.8731], ["O", 0.4415, 0.2306, 0.6848], ["N", 0.6404, 0.3092, 0.9561], ["Ga", 0.1786, 0.4465, 0.7464], ["Ga", 0.5846, 0.0621, 0.7548], ["O", 0.065, 0.9201, 0.8603], ["Pr", 0.3232, 0.208, 0.728], ["Ga", 0.9851, 0.201, 0.8295], ["Ga", 0.0734, 0.6194, 0.7813], ["O", 0.3964, 0.3399, 0.9143], ["O", 0.3267, 0.1948, 0.6311], ["Ga", 0.8478, 0.9976, 0.6462], ["O", 0.842, 0.9259, 0.7565], ["N", 0.0147, 0.6768, 0.8153], ["Ga", 0.1506, 0.1359, 0.9491], ["O", 0.8949, 0.5426, 0.8709], ["O", 0.9912, 0.3255, 0.9066], ["Pr", 0.5828, 0.6069, 0.7276], ["N", 0.088, 0.4531, 0.7813], ["O", 0.1496, 0.2908, 0.9634], ["N", 0.8211, 0.1759, 0.9567], ["N", 0.7955, 0.1248, 0.6329], ["Ga", 0.6423, 0.1397, 0.9465], ["O", 0.1618, 0.9798, 0.7055], ["O", 0.7718, 0.7853, 0.832], ["Ga", 0.9181, 0.273, 0.7696], ["Ga", 0.0993, 0.4225, 0.8766], ["Pr", 0.6465, 0.3601, 0.7737], ["Ga", 0.2586, 0.1764, 0.8048], ["Ga", 0.183, 0.7026, 0.6407], ["O", 0.3597, 0.4741, 0.7531], ["Ga", 0.7545, 0.9454, 0.7251], ["O", 0.2592, 0.9841, 0.9077], ["O", 0.2231, 0.7854, 0.8597], ["Pr", 0.5412, 0.1198, 0.8383], ["Pr", 0.5144, 0.8025, 0.6625], ["Pr", 0.1887, 0.4771, 0.6737], ["Pr", 0.3068, 0.0119, 0.6653], ["Ga", 0.0723, 0.6845, 0.883], ["O", 0.4725, 0.6991, 0.9136], ["O", 0.0058, 0.7377, 0.9143], ["N", 0.1683, 0.5631, 0.7194], ["O", 0.278, 0.4492, 0.8819], ["Ga", 0.2693, 0.9727, 0.7751], ["O", 0.6872, 0.8302, 0.631], ["O", 0.3319, 0.6703, 0.6287], ["N", 0.0157, 0.0131, 0.6338], ["Ga", 0.1588, 0.1883, 0.6446], ["O", 0.5675, 0.4058, 0.7324], ["O", 0.7433, 0.3851, 0.8229], ["Pr", 0.3877, 0.7052, 0.8636]]}, "structure_after_r2scan": {"lattice_angstrom": [[9.567, 5.524, 0.0], [-9.567, 5.524, 0.0], [0.0, 0.0, 47.46]], "sites_fractional": [["Ga", 0.0008, 0.5031, 0.595], ["Ga", 0.1711, 0.8398, 0.5894], ["Ga", 0.003, 0.0012, 0.5942], ["Ga", 0.1669, 0.3358, 0.5915], ["Ga", 0.3348, 0.6684, 0.5904], ["Ga", 0.3338, 0.1726, 0.5934], ["Ga", 0.5018, 0.5039, 0.583], ["Ga", 0.6745, 0.8397, 0.5925], ["Ga", 0.504, 0.0055, 0.5852], ["Ga", 0.6684, 0.3319, 0.5931], ["Ga", 0.8278, 0.6612, 0.5928], ["Ga", 0.8338, 0.1629, 0.5956], ["N", 0.1682, 0.6687, 0.5776], ["N", 0.3386, 0.0105, 0.577], ["N", 0.1686, 0.1686, 0.578], ["N", 0.3339, 0.5028, 0.5767], ["N", 0.5041, 0.8364, 0.5783], ["N", 0.5015, 0.3354, 0.5781], ["N", 0.6684, 0.6717, 0.5771], ["N", 0.8382, 0.0013, 0.5779], ["N", 0.6721, 0.1696, 0.5774], ["N", 0.8337, 0.4978, 0.5785], ["N", 0.9977, 0.8309, 0.5791], ["N", 0.9991, 0.3356, 0.5796], ["Ga", 0.1652, 0.6656, 0.5368], ["Ga", 0.333, 0.0017, 0.5358], ["Ga", 0.1661, 0.1662, 0.5372], ["Ga", 0.3309, 0.4995, 0.5354], ["Ga", 0.5011, 0.8327, 0.5362], ["Ga", 0.5001, 0.3309, 0.5362], ["Ga", 0.6697, 0.6698, 0.5358], ["Ga", 0.8351, 0.0014, 0.5374], ["Ga", 0.6701, 0.1689, 0.5364], ["Ga", 0.8343, 0.4997, 0.5375], ["Ga", 0.9987, 0.8335, 0.5374], ["Ga", 0.9987, 0.3336, 0.5381], ["N", 0.0, 0.5, 0.523], ["N", 0.1667, 0.8333, 0.523], ["N", 0.0, 0.0, 0.523], ["N", 0.1667, 0.3333, 0.523], ["N", 0.3333, 0.6667, 0.523], ["N", 0.3333, 0.1667, 0.523], ["N", 0.5, 0.5, 0.523], ["N", 0.6667, 0.8333, 0.523], ["N", 0.5, 0.0, 0.523], ["N", 0.6667, 0.3333, 0.523], ["N", 0.8333, 0.6667, 0.523], ["N", 0.8333, 0.1667, 0.523], ["Ga", 0.0, 0.5, 0.4817], ["Ga", 0.1667, 0.8333, 0.4817], ["Ga", 0.0, 0.0, 0.4817], ["Ga", 0.1667, 0.3333, 0.4817], ["Ga", 0.3333, 0.6667, 0.4817], ["Ga", 0.3333, 0.1667, 0.4817], ["Ga", 0.5, 0.5, 0.4817], ["Ga", 0.6667, 0.8333, 0.4817], ["Ga", 0.5, 0.0, 0.4817], ["Ga", 0.6667, 0.3333, 0.4817], ["Ga", 0.8333, 0.6667, 0.4817], ["Ga", 0.8333, 0.1667, 0.4817], ["N", 0.1667, 0.6667, 0.4682], ["N", 0.3333, 1.0, 0.4682], ["N", 0.1667, 0.1667, 0.4682], ["N", 0.3333, 0.5, 0.4682], ["N", 0.5, 0.8333, 0.4682], ["N", 0.5, 0.3333, 0.4682], ["N", 0.6667, 0.6667, 0.4682], ["N", 0.8333, 1.0, 0.4682], ["N", 0.6667, 0.1667, 0.4682], ["N", 0.8333, 0.5, 0.4682], ["N", 0.0, 0.8333, 0.4682], ["N", 1.0, 0.3333, 0.4682], ["Ga", 0.1667, 0.6667, 0.427], ["Ga", 0.3333, 1.0, 0.427], ["Ga", 0.1667, 0.1667, 0.427], ["Ga", 0.3333, 0.5, 0.427], ["Ga", 0.5, 0.8333, 0.427], ["Ga", 0.5, 0.3333, 0.427], ["Ga", 0.6667, 0.6667, 0.427], ["Ga", 0.8333, 1.0, 0.427], ["Ga", 0.6667, 0.1667, 0.427], ["Ga", 0.8333, 0.5, 0.427], ["Ga", 0.0, 0.8333, 0.427], ["Ga", 1.0, 0.3333, 0.427], ["N", 0.0, 0.5, 0.4135], ["N", 0.1667, 0.8333, 0.4135], ["N", 0.0, 0.0, 0.4135], ["N", 0.1667, 0.3333, 0.4135], ["N", 0.3333, 0.6667, 0.4135], ["N", 0.3333, 0.1667, 0.4135], ["N", 0.5, 0.5, 0.4135], ["N", 0.6667, 0.8333, 0.4135], ["N", 0.5, 0.0, 0.4135], ["N", 0.6667, 0.3333, 0.4135], ["N", 0.8333, 0.6667, 0.4135], ["N", 0.8333, 0.1667, 0.4135], ["Ga", 0.0, 0.5, 0.3723], ["Ga", 0.1667, 0.8333, 0.3723], ["Ga", 0.0, 0.0, 0.3723], ["Ga", 0.1667, 0.3333, 0.3723], ["Ga", 0.3333, 0.6667, 0.3723], ["Ga", 0.3333, 0.1667, 0.3723], ["Ga", 0.5, 0.5, 0.3723], ["Ga", 0.6667, 0.8333, 0.3723], ["Ga", 0.5, 0.0, 0.3723], ["Ga", 0.6667, 0.3333, 0.3723], ["Ga", 0.8333, 0.6667, 0.3723], ["Ga", 0.8333, 0.1667, 0.3723], ["N", 0.1667, 0.6667, 0.3588], ["N", 0.3333, 1.0, 0.3588], ["N", 0.1667, 0.1667, 0.3588], ["N", 0.3333, 0.5, 0.3588], ["N", 0.5, 0.8333, 0.3588], ["N", 0.5, 0.3333, 0.3588], ["N", 0.6667, 0.6667, 0.3588], ["N", 0.8333, 1.0, 0.3588], ["N", 0.6667, 0.1667, 0.3588], ["N", 0.8333, 0.5, 0.3588], ["N", 0.0, 0.8333, 0.3588], ["N", 1.0, 0.3333, 0.3588], ["H", 0.3333, 1.0, 0.3373], ["H", 0.1667, 0.1667, 0.3373], ["H", 0.3333, 0.5, 0.3373], ["H", 0.5, 0.8333, 0.3373], ["H", 0.6667, 0.6667, 0.3373], ["H", 0.6667, 0.1667, 0.3373], ["H", 0.8333, 0.5, 0.3373], ["H", 0.0, 0.8333, 0.3373], ["H", 1.0, 0.3333, 0.3373], ["Ga", 0.999, 0.4971, 0.9995], ["Ga", 0.1671, 0.8353, 0.0039], ["Ga", 0.9917, 0.9932, 0.9994], ["Ga", 0.1617, 0.3236, 0.0015], ["Ga", 0.3311, 0.6679, 0.0034], ["Ga", 0.3309, 0.1633, 0.001], ["Ga", 0.4938, 0.5004, 0.994], ["Ga", 0.6668, 0.8374, 0.0002], ["Ga", 0.4964, 0.9968, 0.9994], ["Ga", 0.6648, 0.3299, 0.9967], ["Ga", 0.8305, 0.6616, 0.0012], ["Ga", 0.8322, 0.1674, 0.9962], ["N", 0.1617, 0.6642, 0.0146], ["N", 0.3348, 0.9997, 0.0148], ["N", 0.1616, 0.1582, 0.0143], ["N", 0.3309, 0.4966, 0.0124], ["N", 0.5002, 0.8344, 0.0144], ["N", 0.4992, 0.3374, 0.0115], ["N", 0.6618, 0.6642, 0.0113], ["N", 0.8317, 0.0016, 0.0133], ["N", 0.6629, 0.1643, 0.0127], ["N", 0.8312, 0.4944, 0.0129], ["N", 0.9957, 0.8301, 0.0142], ["N", 0.9988, 0.3325, 0.013], ["Ga", 0.1651, 0.6654, 0.0554], ["Ga", 0.335, 0.0009, 0.0554], ["Ga", 0.1658, 0.165, 0.055], ["Ga", 0.3341, 0.4987, 0.0541], ["Ga", 0.501, 0.8349, 0.0551], ["Ga", 0.5011, 0.3352, 0.0532], ["Ga", 0.6648, 0.6656, 0.0537], ["Ga", 0.8334, 0.0012, 0.0542], ["Ga", 0.6666, 0.1667, 0.0536], ["Ga", 0.8326, 0.4981, 0.0542], ["Ga", 0.9989, 0.8335, 0.0551], ["Ga", 0.9989, 0.3327, 0.0542], ["N", 0.0, 0.5, 0.0682], ["N", 0.1667, 0.8333, 0.0682], ["N", 0.0, 0.0, 0.0682], ["N", 0.1667, 0.3333, 0.0682], ["N", 0.3333, 0.6667, 0.0682], ["N", 0.3333, 0.1667, 0.0682], ["N", 0.5, 0.5, 0.0682], ["N", 0.6667, 0.8333, 0.0682], ["N", 0.5, 0.0, 0.0682], ["N", 0.6667, 0.3333, 0.0682], ["N", 0.8333, 0.6667, 0.0682], ["N", 0.8333, 0.1667, 0.0682], ["Ga", 0.0, 0.5, 0.1094], ["Ga", 0.1667, 0.8333, 0.1094], ["Ga", 0.0, 0.0, 0.1094], ["Ga", 0.1667, 0.3333, 0.1094], ["Ga", 0.3333, 0.6667, 0.1094], ["Ga", 0.3333, 0.1667, 0.1094], ["Ga", 0.5, 0.5, 0.1094], ["Ga", 0.6667, 0.8333, 0.1094], ["Ga", 0.5, 0.0, 0.1094], ["Ga", 0.6667, 0.3333, 0.1094], ["Ga", 0.8333, 0.6667, 0.1094], ["Ga", 0.8333, 0.1667, 0.1094], ["N", 0.1667, 0.6667, 0.1229], ["N", 0.3333, 1.0, 0.1229], ["N", 0.1667, 0.1667, 0.1229], ["N", 0.3333, 0.5, 0.1229], ["N", 0.5, 0.8333, 0.1229], ["N", 0.5, 0.3333, 0.1229], ["N", 0.6667, 0.6667, 0.1229], ["N", 0.8333, 1.0, 0.1229], ["N", 0.6667, 0.1667, 0.1229], ["N", 0.8333, 0.5, 0.1229], ["N", 0.0, 0.8333, 0.1229], ["N", 1.0, 0.3333, 0.1229], ["Ga", 0.1667, 0.6667, 0.1642], ["Ga", 0.3333, 1.0, 0.1642], ["Ga", 0.1667, 0.1667, 0.1642], ["Ga", 0.3333, 0.5, 0.1642], ["Ga", 0.5, 0.8333, 0.1642], ["Ga", 0.5, 0.3333, 0.1642], ["Ga", 0.6667, 0.6667, 0.1642], ["Ga", 0.8333, 1.0, 0.1642], ["Ga", 0.6667, 0.1667, 0.1642], ["Ga", 0.8333, 0.5, 0.1642], ["Ga", 0.0, 0.8333, 0.1642], ["Ga", 1.0, 0.3333, 0.1642], ["N", 0.0, 0.5, 0.1777], ["N", 0.1667, 0.8333, 0.1777], ["N", 0.0, 0.0, 0.1777], ["N", 0.1667, 0.3333, 0.1777], ["N", 0.3333, 0.6667, 0.1777], ["N", 0.3333, 0.1667, 0.1777], ["N", 0.5, 0.5, 0.1777], ["N", 0.6667, 0.8333, 0.1777], ["N", 0.5, 0.0, 0.1777], ["N", 0.6667, 0.3333, 0.1777], ["N", 0.8333, 0.6667, 0.1777], ["N", 0.8333, 0.1667, 0.1777], ["Ga", 0.0, 0.5, 0.2189], ["Ga", 0.1667, 0.8333, 0.2189], ["Ga", 0.0, 0.0, 0.2189], ["Ga", 0.1667, 0.3333, 0.2189], ["Ga", 0.3333, 0.6667, 0.2189], ["Ga", 0.3333, 0.1667, 0.2189], ["Ga", 0.5, 0.5, 0.2189], ["Ga", 0.6667, 0.8333, 0.2189], ["Ga", 0.5, 0.0, 0.2189], ["Ga", 0.6667, 0.3333, 0.2189], ["Ga", 0.8333, 0.6667, 0.2189], ["Ga", 0.8333, 0.1667, 0.2189], ["N", 0.1667, 0.6667, 0.2324], ["N", 0.3333, 1.0, 0.2324], ["N", 0.1667, 0.1667, 0.2324], ["N", 0.3333, 0.5, 0.2324], ["N", 0.5, 0.8333, 0.2324], ["N", 0.5, 0.3333, 0.2324], ["N", 0.6667, 0.6667, 0.2324], ["N", 0.8333, 1.0, 0.2324], ["N", 0.6667, 0.1667, 0.2324], ["N", 0.8333, 0.5, 0.2324], ["N", 0.0, 0.8333, 0.2324], ["N", 1.0, 0.3333, 0.2324], ["H", 0.3333, 1.0, 0.2539], ["H", 0.1667, 0.1667, 0.2539], ["H", 0.3333, 0.5, 0.2539], ["H", 0.5, 0.8333, 0.2539], ["H", 0.6667, 0.6667, 0.2539], ["H", 0.6667, 0.1667, 0.2539], ["H", 0.8333, 0.5, 0.2539], ["H", 0.0, 0.8333, 0.2539], ["H", 1.0, 0.3333, 0.2539], ["Ga", 0.4847, 0.3124, 0.9467], ["Ga", 0.2104, 0.4324, 0.8164], ["O", 0.2271, 0.8698, 0.6263], ["O", 0.609, 0.0726, 0.7945], ["O", 0.8498, 0.6594, 0.962], ["N", 0.8669, 0.9721, 0.6934], ["N", 0.4057, 0.5716, 0.8193], ["N", 0.4224, 0.0569, 0.7491], ["Pr", 0.8432, 0.3906, 0.9198], ["N", 0.8995, 0.118, 0.7967], ["Ga", 0.9409, 0.4832, 0.836], ["Ga", 0.3188, 0.9901, 0.944], ["N", 0.1439, 0.03, 0.7751], ["O", 0.6553, 0.841, 0.9608], ["O", 0.2713, 0.742, 0.6766], ["O", 0.8915, 0.5262, 0.7652], ["O", 0.863, 0.7146, 0.7263], ["O", 0.6962, 0.165, 0.9068], ["O", 0.6286, 0.2909, 0.6299], ["Ga", 0.4594, 0.4703, 0.9078], ["O", 0.9972, 0.7277, 0.6776], ["Ga", 0.1608, 0.8432, 0.8336], ["O", 0.9035, 0.0747, 0.8614], ["O", 0.0206, 0.5253, 0.9587], ["O", 0.4175, 0.299, 0.7864], ["O", 0.9329, 0.2968, 0.6903], ["Ga", 0.9955, 0.1758, 0.704], ["O", 0.3357, 0.6835, 0.9651], ["O", 0.1733, 0.5817, 0.8967], ["Pr", 0.9255, 0.525, 0.7174], ["Ga", 0.0218, 0.6911, 0.9505], ["O", 0.1627, 0.2457, 0.6826], ["O", 0.1963, 0.3526, 0.6295], ["N", 0.5793, 0.8833, 0.7408], ["O", 0.1081, 0.1101, 0.9105], ["O", 0.5638, 0.9074, 0.8441], ["Ga", 0.9746, 0.8565, 0.6998], ["N", 0.0509, 0.3913, 0.8422], ["Pr", 0.7105, 0.2102, 0.6677], ["Pr", 0.8705, 0.0848, 0.9168], ["N", 0.3082, 0.0121, 0.818], ["O", 0.7671, 0.2325, 0.75], ["O", 0.5172, 0.9901, 0.6766], ["O", 0.1721, 0.8419, 0.9646], ["Pr", 0.3218, 0.7897, 0.7261], ["N", 0.1888, 0.248, 0.8281], ["N", 0.0477, 0.2254, 0.7423], ["Ga", 0.4881, 0.8192, 0.9458], ["N", 0.1661, 0.7692, 0.7624], ["O", 0.8691, 0.8668, 0.8981], ["N", 0.0181, 0.5399, 0.6352], ["Ga", 0.8906, 0.9024, 0.8586], ["N", 0.3208, 0.1486, 0.9609], ["Pr", 0.5419, 0.4086, 0.6594], ["Pr", 0.6705, 0.5235, 0.8442], ["O", 0.4988, 0.2969, 0.8493], ["Pr", 0.2247, 0.495, 0.9377], ["Ga", 0.0672, 0.9198, 0.9025], ["Ga", 0.8875, 0.5862, 0.6524], ["O", 0.9855, 0.9897, 0.9603], ["O", 0.7634, 0.4522, 0.6783], ["Ga", 0.0075, 0.0769, 0.7693], ["O", 0.7677, 0.6083, 0.6291], ["O", 0.6179, 0.5861, 0.8881], ["O", 0.6525, 0.5735, 0.785], ["Ga", 0.4534, 0.4864, 0.7899], ["Pr", 0.671, 0.894, 0.8025], ["N", 0.4776, 0.9794, 0.9569], ["Pr", 0.7151, 0.7103, 0.9319], ["Pr", 0.924, 0.7557, 0.7765], ["N", 0.488, 0.4906, 0.9509], ["O", 0.5114, 0.589, 0.6847], ["Pr", 0.285, 0.1892, 0.8715], ["O", 0.4448, 0.2226, 0.6871], ["N", 0.6508, 0.3153, 0.9563], ["Ga", 0.1861, 0.4353, 0.7468], ["Ga", 0.5896, 0.0547, 0.7547], ["O", 0.0718, 0.9172, 0.8613], ["Pr", 0.3377, 0.2022, 0.7319], ["Ga", 0.993, 0.19, 0.8312], ["Ga", 0.0793, 0.6029, 0.7833], ["O", 0.4429, 0.297, 0.9083], ["O", 0.3284, 0.1892, 0.6327], ["Ga", 0.847, 0.9958, 0.6475], ["O", 0.8378, 0.9077, 0.7584], ["N", 0.021, 0.664, 0.8172], ["Ga", 0.1543, 0.1395, 0.9485], ["O", 0.9041, 0.5281, 0.8729], ["O", 0.0081, 0.3194, 0.9094], ["Pr", 0.6027, 0.5982, 0.7299], ["N", 0.1005, 0.44, 0.7829], ["O", 0.1547, 0.2961, 0.9627], ["N", 0.8227, 0.1784, 0.9575], ["N", 0.8027, 0.1294, 0.6339], ["Ga", 0.6454, 0.1417, 0.9462], ["O", 0.1619, 0.9832, 0.7056], ["O", 0.7878, 0.79, 0.8298], ["Ga", 0.9272, 0.2636, 0.7707], ["Ga", 0.1155, 0.4065, 0.8788], ["Pr", 0.656, 0.3454, 0.7755], ["Ga", 0.2578, 0.1545, 0.8051], ["Ga", 0.1891, 0.7048, 0.6417], ["O", 0.3755, 0.4805, 0.7529], ["Ga", 0.7537, 0.9333, 0.7268], ["O", 0.2565, 0.9749, 0.9078], ["O", 0.2353, 0.7783, 0.8607], ["Pr", 0.5569, 0.1172, 0.838], ["Pr", 0.5109, 0.7845, 0.6639], ["Pr", 0.1541, 0.4576, 0.6719], ["Pr", 0.3108, 0.0046, 0.6685], ["Ga", 0.0845, 0.6722, 0.8834], ["O", 0.4851, 0.7298, 0.913], ["O", 0.0097, 0.726, 0.913], ["N", 0.1637, 0.5427, 0.7194], ["O", 0.2928, 0.4257, 0.8886], ["Ga", 0.2756, 0.955, 0.7764], ["O", 0.684, 0.8317, 0.6313], ["O", 0.3346, 0.6678, 0.6292], ["N", 0.0137, 0.0115, 0.634], ["Ga", 0.1605, 0.1839, 0.6454], ["O", 0.5871, 0.3956, 0.7329], ["O", 0.7561, 0.3718, 0.824], ["Pr", 0.4102, 0.7071, 0.8648]]}, "definitions": "The barrier for holes is the channel's valence edge less the insulator's, and that for electrons is the insulator's conduction edge less the channel's. By our own rule, the glass's valence edge passes over one filled level for every 20 anions, which in oxides usually puts it 0.2 to 0.7 eV under the highest, and with nitrogen can put it further. Its conduction edge passes over up to as many empty levels that are spread over fewer than ten atoms.", "run_times": ["r²SCAN and HSE06 on the channel's crystal in our DFT code (4 atoms): 11 s on 16 vCPUs (Intel Xeon).", "melt, quench and vibrations of the glass with PET-MAD, 6 runs (115 atoms): 2,279 to 2,431 s each on 4 vCPUs (AMD EPYC).", "r²SCAN relaxation of the glass in our DFT code, 6 runs (115 atoms): 299 to 989 s each on 16 vCPUs (AMD EPYC, Intel Xeon).", "levels of the glass in our DFT code, once with HSE06 and twice with dielectric-dependent PBE0, 6 runs (115 atoms): 320 to 1,504 s each on 16 vCPUs (AMD EPYC, Intel Xeon).", "melt and quench of the insulator on the channel with PET-MAD, 10 runs (291 atoms): 969 to 2,216 s each on 16 vCPUs (AMD EPYC).", "r²SCAN relaxation of the stack in our DFT code, 10 runs (381 atoms): 494 to 2,334 s each on 16 vCPUs (AMD EPYC, Intel Xeon)."]}